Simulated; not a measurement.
{"capacitor": "A film of tetragonal (P4mm) BaTiO₃ (001), 17 cation planes thick, ending in BaO, at −2% strain, between RuO₂-ended SrRuO₃(001) electrodes", "model": "It's a periodic stack at 0 K, which starts as one domain with abrupt, coherent interfaces, though the search may move their outermost anions. One slab of the electrode joins the film's top to the next image's bottom, which shorts the capacitor. The cell's area is 15.1 Å², each plane has 1 of the film's cations, and the electrodes are strained onto it. The strain is biaxial, and counted from the stress-free polar bulk. Below, the bulk is a crystal that is held at the film's lattice in the plane, and relaxed across it. All but three planes at each face of the film move sideways as one, so in its middle the octahedra can't tilt, nor the film polarise in its plane. Each electrode is centred on the fourfold axis of a simple perovskite's cell, and the stack is held to whatever symmetry it has.", "method": "Plane-wave PAW DFT in VASP 6.6.1 at 520 eV, with 6 irreducible k-points, Gaussian smearing of 0.15 eV and no spin. For each face the learned potential PET-MAD proposed structures, from the registries that keep a simple perovskite's fourfold axis, at one orientation of the electrode. The whole stack's atoms and its third cell vector were then relaxed in r²SCAN+rVV10, with PET-MAD proposing the steps. Every other method is a single point on that structure. A barrier is the distance from the Fermi level to the film's band edge, extrapolated to its outermost cations along the straight line of the electrostatic potential at its middle's atoms, whose slope is the field. In a polar (001) fluorite that line is fitted with a tail from each face, which falls to 31% a plane, so its field is the one that the middle would have without the faces' distortions. r²SCAN+rVV10's edges are those of a crystal that repeats the film's middle, on a Γ-centred mesh and without spin–orbit coupling. Each other method's edges are those, moved by its difference from r²SCAN+rVV10 in the bulk. r²SCAN+rVV10, PBEsol, LDA and RPBE, whose gaps are too small, are each self-consistent in the whole stack, as is TASK, whose gap is wider. The values with HSE06's edges keep r²SCAN+rVV10's potential and Fermi level in the stack. The polarisation is the Berry phase of the crystal that repeats the middle, and the displacement field adds the electrons' response to the film's field, by PBEsol's optical permittivity. A layer's offset is null where it lacks a fifth or more of the bulk's anions. A contact is a pair within 1.2 times the sum of its covalent radii, and isn't a bond where anions lie between two metals.", "known_errors": "These ideal interfaces miss our marks against measured ones, which are rough, oxidised and full of defects. Our 52 barriers with HSE06's edges are a mean of 0.6 eV (28%) off, counting three that we couldn't calculate as wholly wrong, and their changes between electrodes 0.47 eV (94%), with 71% of signs right. In GaN the Fermi level always came out too near the valence band, by up to 1.2 eV. In our own tests, HSE06 in the whole stack differed from its edges alone by a mean of 0.15 eV, and by up to 0.7 (25%). An electrode twice as thick moved two stacks' barriers by up to 0.07 eV (3%), and Quantum ESPRESSO matched VASP's PBEsol barriers to a mean of 0.01 eV (under 1%). The barriers' changes on switching also miss our mark. Eight are a mean of 0.7 eV (130%) from measured ones, which is worse than guessing no change. SrRuO₃'s screening length on BaTiO₃ is 2.1 and 3.4 times two measured ones. An electrode twice as thick moved two stacks' changes by 0.05 eV (14 and 10%). Faces of nearly the same energy can have very different barriers, and the search can miss a lower one. Between HfO₂, Hf₀.₅Zr₀.₅O₂ and ZrO₂ on one electrode, beyond the usual shift between those films, 30% of the barriers differed by over 0.25 eV (14% of their mean), and the worst by 2.5 eV, which can reverse the change on switching. So such a difference may come from the face that was found, and not from the film or electrode.", "numerical_checks": "The relaxation took 6 DFT points, and left a largest force of 0.031 eV/Å. A single point with spin ended with moments of up to 1.49 µB, on Ru, and an energy 0.927 eV a cell lower. A finer k-mesh moves PBEsol's barriers by up to 0.061 eV (3.3% of its gap), and the voltage across the film from -1.162 to -1.126 V (by 3%). Spin moves r²SCAN+rVV10's barriers by up to 0.103 eV (4.5% of its gap), and the voltage across the film from -1.315 to -1.155 V (by 12%).", "doubts": ["Some of these results are doubtful; see the notes after them."], "the_film's_bulk": {"lattice": "held at the film's in the plane", "atoms_in_its_cell": 5, "that_cell's_r²SCAN+rVV10_edges_A": [3.886, 3.886, 4.187], "angles_deg": [90.0, 90.0, 90.0], "gaps_eV": {"r²SCAN+rVV10": 2.29, "PBEsol": 1.87, "LDA": 1.82, "RPBE": 1.96, "TASK": 2.68, "HSE06": 3.41}, "the_polar_phase's_r²SCAN+rVV10_polarisation_across_the_film_uC_per_cm2": 45.0, "its_PBEsol_optical_permittivity": 5.27}, "the_electrodes": {"crystal": "cubic perovskite SrRuO₃", "face": "RuO₂-ended SrRuO₃(001)", "r²SCAN+rVV10_bulk_a_b_c_A": [3.919, 3.919, 3.919], "principal_strains_to_fit_the_film_percent": [-0.9, -0.9], "atomic_planes": 7, "atoms_in_its_first_plane": {"Ru": 1, "O": 2}}, "on_switching": {"about": "The downward state is the upward one inverted. Each electrode keeps one registry in both polarities, but its bonding can change. The effective screening length is ε₀ times the barrier's change over the displacement field's, and is negative where that bonding outweighs the imperfect screening.", "either_electrode": {"electron_barrier_with_the_polarisation_pointing_away_less_towards_it_eV": {"r²SCAN+rVV10": 1.31, "PBEsol": 1.16, "LDA": 1.16, "RPBE": 1.21, "TASK": 1.45, "the_methods_agree_in_sign": "yes", "PBEsol_on_a_finer_k-mesh": 1.13, "r²SCAN+rVV10_with_spin": 1.16}, "r²SCAN+rVV10_effective_screening_length_A": 0.175}}, "polarised_upwards": {"outcome": "It stays polar, with 78% of the bulk's polarisation across its middle.", "between_the_outermost_cation_planes_A": 33.09, "barriers_at_the_bottom_and_top_eV": {"HSE06's edges on r²SCAN+rVV10's line-up": {"for_electrons": [1.71, 0.4], "for_holes": [1.67, 2.98]}, "r²SCAN+rVV10": {"for_electrons": [1.31, 0.0], "for_holes": [0.95, 2.26]}, "PBEsol": {"for_electrons": [0.97, -0.19], "for_holes": [0.88, 2.04]}, "LDA": {"for_electrons": [0.93, -0.24], "for_holes": [0.87, 2.03]}, "RPBE": {"for_electrons": [1.06, -0.15], "for_holes": [0.87, 2.08]}, "TASK": {"for_electrons": [1.53, 0.09], "for_holes": [1.13, 2.58]}, "PBEsol_on_a_finer_k-mesh": {"for_electrons": [0.99, -0.13], "for_holes": [0.85, 1.98]}, "r²SCAN+rVV10_with_spin": {"for_electrons": [1.21, 0.06], "for_holes": [1.05, 2.21]}}, "upward_field_in_the_film_MV_per_cm": {"r²SCAN+rVV10": -4.0, "PBEsol": -3.5, "LDA": -3.5, "RPBE": -3.7, "TASK": -4.4}, "r²SCAN+rVV10_in_the_middle": {"upward_polarisation_of_its_structure_at_no_field_uC_per_cm2": 35.1, "upward_displacement_field_uC_per_cm2": 33.2, "strain_across_the_film_percent": -1.1}, "r²SCAN+rVV10_cation_planes_from_the_bottom": {"height_A": [0.0, 2.12, 4.11, 6.26, 8.24, 10.39, 12.38, 14.54, 16.52, 18.68, 20.67, 22.82, 24.81, 26.96, 28.95, 31.07, 33.09], "cations'_offset_above_their_layer's_anions_A": [0.1, 0.14, 0.13, 0.15, 0.13, 0.15, 0.13, 0.15, 0.13, 0.15, 0.13, 0.15, 0.13, 0.15, 0.13, 0.14, 0.15], "that_offset_in_the_bulk_A": [0.19, 0.2, 0.19, 0.2, 0.19, 0.2, 0.19, 0.2, 0.19, 0.2, 0.19, 0.2, 0.19, 0.2, 0.19, 0.2, 0.19], "states_at_the_Fermi_level_per_eV_and_cation": [0.018, 0.0063, 0.00044, 8.1e-05, 3.1e-06, 2.1e-06, 4.7e-08, 1.1e-07, 6.1e-09, 1.5e-06, 9.3e-08, 2.7e-05, 3.8e-06, 0.00058, 0.00056, 0.023, 0.025], "cations'_mean_Bader_charge_e": [1.57, 2.28, 1.56, 2.29, 1.56, 2.29, 1.56, 2.29, 1.56, 2.29, 1.56, 2.29, 1.56, 2.29, 1.56, 2.28, 1.56]}, "r²SCAN+rVV10_interfaces": {"bottom": {"outermost_cations_to_the_electrode's_first_plane_A": 2.14, "that_plane's_buckling_A": 0.1, "outermost_non-metals'_heights_beyond_those_cations_A": {"O": [0.1]}, "contacts_from_the_film_to_the_electrode": [{"pair": "O–Ru", "per_nm2": 6.6, "shortest_and_mean_A": [1.97, 1.97]}, {"pair": "Ba–O", "per_nm2": 26.5, "shortest_and_mean_A": [2.91, 2.91]}, {"pair": "Ba–Ru", "per_nm2": 26.5, "shortest_and_mean_A": [3.44, 3.44]}, {"pair": "Ba–Sr", "per_nm2": 6.6, "shortest_and_mean_A": [4.09, 4.09]}], "Bader_charge_of_the_electrode's_nearer_half_e_per_nm2": -0.84, "outermost_non-metals'_mean_Bader_charges_e": {"O": -1.18}, "search": "Of 2 structures relaxed on PET-MAD, no other was distinct and low enough to try in DFT."}, "top": {"outermost_cations_to_the_electrode's_first_plane_A": 1.97, "that_plane's_buckling_A": 0.01, "outermost_non-metals'_heights_beyond_those_cations_A": {"O": [-0.15]}, "contacts_from_the_film_to_the_electrode": [{"pair": "O–Ru", "per_nm2": 6.6, "shortest_and_mean_A": [2.12, 2.12]}, {"pair": "Ba–O", "per_nm2": 26.5, "shortest_and_mean_A": [2.77, 2.77]}, {"pair": "Ba–Ru", "per_nm2": 26.5, "shortest_and_mean_A": [3.38, 3.38]}, {"pair": "Ba–Sr", "per_nm2": 6.6, "shortest_and_mean_A": [3.99, 3.99]}], "Bader_charge_of_the_electrode's_nearer_half_e_per_nm2": -2.04, "outermost_non-metals'_mean_Bader_charges_e": {"O": -1.21}, "search": "Of 2 structures relaxed on PET-MAD, no other was distinct and low enough to try in DFT."}}, "r²SCAN+rVV10_structure": {"formula": "Ba9O36Ti8Ru4Sr3", "cell_A": [[3.886, 0.0, 0.0], [0.0, 3.886, 0.0], [0.0, 0.0, 49.182]], "atoms_x_y_z_A": "O 3.89 1.94 -6.14; O 1.94 3.89 -6.14; Ru 1.94 1.94 -6.11; O 1.94 1.94 -4.14; Sr 3.89 3.89 -4.09; O 3.89 1.94 -2.17; O 1.94 3.89 -2.17; Ru 1.94 1.94 -2.07; O 1.94 1.94 -0.10; Ba 3.89 3.89 0.00; O 1.94 3.89 1.98; O 3.89 1.94 1.98; Ti 1.94 1.94 2.12; O 1.94 1.94 3.98; Ba 3.89 3.89 4.11; O 1.94 3.89 6.11; O 3.89 1.94 6.11; Ti 1.94 1.94 6.26; O 1.94 1.94 8.11; Ba 3.89 3.89 8.24; O 1.94 3.89 10.24; O 3.89 1.94 10.24; Ti 1.94 1.94 10.39; O 1.94 1.94 12.25; Ba 3.89 3.89 12.38; O 1.94 3.89 14.38; O 3.89 1.94 14.38; Ti 1.94 1.94 14.54; O 1.94 1.94 16.39; Ba 3.89 3.89 16.52; O 1.94 3.89 18.53; O 3.89 1.94 18.53; Ti 1.94 1.94 18.68; O 1.94 1.94 20.54; Ba 3.89 3.89 20.67; O 1.94 3.89 22.67; O 3.89 1.94 22.67; Ti 1.94 1.94 22.82; O 1.94 1.94 24.68; Ba 3.89 3.89 24.81; O 1.94 3.89 26.81; O 3.89 1.94 26.81; Ti 1.94 1.94 26.96; O 1.94 1.94 28.82; Ba 3.89 3.89 28.95; O 1.94 3.89 30.94; O 3.89 1.94 30.94; Ti 1.94 1.94 31.07; O 1.94 1.94 32.94; Ba 3.89 3.89 33.09; Ru 1.94 1.94 35.06; O 3.89 1.94 35.06; O 1.94 3.89 35.06; O 1.94 1.94 37.04; Sr 3.89 3.89 37.08; O 3.89 1.94 39.05; O 1.94 3.89 39.05; Ru 1.94 1.94 39.06; O 1.94 1.94 41.05; Sr 3.89 3.89 41.07"}}, "notes_on_the_results": {"doubts": ["In this stack, spin moves r²SCAN+rVV10's barriers by up to 0.103 eV (4.5% of its gap), and the voltage across the film from -1.315 to -1.155 V (by 12%).", "In this stack, in r²SCAN+rVV10 a band edge at a face is within 0.3 eV of the Fermi level or past it, so carriers may spill into the film and screen it more than they would with the true gap."]}, "run_times": ["r²SCAN+rVV10 relaxation of the film's bulk crystal in VASP, 2 runs (5 atoms): 387 to 494 s each on 32 vCPUs (AMD EPYC).", "r²SCAN+rVV10, PBEsol, LDA, RPBE, TASK band edges of the film's bulk crystal in VASP (5 atoms): 48 s on 32 vCPUs (AMD EPYC).", "HSE06 band edges of the film's bulk crystal in VASP (5 atoms): 437 s on 32 vCPUs (AMD EPYC).", "r²SCAN+rVV10 Berry phases and PBEsol optical permittivity of the film's bulk crystal in VASP (5 atoms): 435 s on 32 vCPUs (AMD EPYC).", "r²SCAN+rVV10 relaxation of an electrode's bulk crystal in VASP (5 atoms): 482 s on 16 vCPUs (AMD EPYC).", "search for an interface's structure with the learned potential PET-MAD, 2 runs (35 atoms): 54 to 66 s each on 8 vCPUs (Intel Xeon).", "first relaxation of a capacitor with the learned potential PET-MAD (60 atoms): 20 s on 8 vCPUs (Intel Xeon).", "r²SCAN+rVV10 relaxation of a capacitor in VASP, with steps from PET-MAD (60 atoms): 1,421 s on 32 vCPUs (Intel Xeon).", "r²SCAN+rVV10 single point of a capacitor in VASP, with Bader charges by critic2 (60 atoms): 445 s on 32 vCPUs (AMD EPYC).", "PBEsol, LDA, RPBE single points of a capacitor in VASP (60 atoms): 412 s on 32 vCPUs (AMD EPYC).", "PBEsol single point of a capacitor in VASP (60 atoms): 422 s on 32 vCPUs (Intel Xeon).", "r²SCAN+rVV10 single point of a capacitor with spin in VASP (60 atoms): 713 s on 32 vCPUs (AMD EPYC).", "TASK single point of a capacitor in VASP (60 atoms): 323 s on 32 vCPUs (Intel Xeon).", "r²SCAN+rVV10 band edges and Berry phase of a crystal that repeats the film's middle in VASP (5 atoms): 61 s on 32 vCPUs (Intel Xeon)."]}